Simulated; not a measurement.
{"formula": "Pd8AlGe2", "space_group": "C2/m", "property": "orbital make-up of the electronic states", "method": {"name": "r²SCAN, with Löwdin's projections of the states", "program": "our DFT code", "known_error": "In our tests on 61 crystals, our DFT code and VASP agreed within 0.05 eV on a centre and 1 point on a share nine times in ten, but another choice of orbitals often changes a share by 10 to 60% of itself, and typically moves a centre by 0.1 eV, or by 0.3 for an early metal's d and 0.7 for a metal's p."}, "notes": ["Our DFT code projects the states on free atoms' orbitals, made orthogonal by Löwdin's method, and our own script averages over energy, so counts and shares are approximate.", "A shell's centre is the mean energy of the middle 80% of its filled states, over all its element's atoms, and its marks are the means around their 10% and 90% points. Its count includes its share of the bonds, so a formally empty shell has one too.", "Energies are from the Fermi level, and states are counted down to −12 eV, or −17 for Al 3p, Ge 4s and Ge 4p. A shell may have gaps between its marks, so its centre is a mean and needn't be a level. Weight in a distant band can pull a mark far out, and the centre too.", "Densities of states are of both spins, and are converged to about 5%, except beside narrow peaks and in dips. Those at the Fermi level are averaged over about 0.1 eV, so beside a steep edge they take in its tail.", "The rest of the states lies in shells that aren't named, such as most elements' outer s, or in no orbital, as between the atoms. Most metals' empty p shells aren't projected on, so their neighbours' counts and shares take in part of that weight."], "values": {"filled_shells": {"Pd 4d": {"electrons_per_atom": 9.3, "centre_eV": -2.97, "lower_mark_eV": -5.0, "upper_mark_eV": -1.2}, "Al 3p": {"electrons_per_atom": 2.0, "centre_eV": -3.52, "lower_mark_eV": -5.6, "upper_mark_eV": -0.6}, "Ge 4s": {"electrons_per_atom": 1.4, "centre_eV": -9.4, "lower_mark_eV": -10.6, "upper_mark_eV": -2.4}, "Ge 4p": {"electrons_per_atom": 2.6, "centre_eV": -4.33, "lower_mark_eV": -6.0, "upper_mark_eV": -0.9}}, "states_at_the_fermi_level_per_eV_per_atom": 0.41, "mean_states_per_eV_per_atom_in_ranges_from_the_fermi_level": {"−1.5 to 0 eV": 0.86, "−0.3 to 0 eV": 0.43, "0 to 0.3 eV": 0.36, "0 to 1.5 eV": 0.29}, "shares_at_the_fermi_level_percent": {"Pd 4d": 51, "Ge 4p": 19, "Al 3p": 10, "Ge 4s": 5, "the rest": 15}, "states_at_the_fermi_level_per_eV_per_atom_of_its_element": {"Pd 4d": 0.29, "Al 3p": 0.43, "Ge 4s": 0.12, "Ge 4p": 0.43}}, "structure": {"cell": {"a": 14.217, "b": 4.094, "c": 6.066, "beta": 111.08}, "sites": [["Pd", "4i", 0.0944, 0, 0.4595], ["Pd", "4i", 0.1722, 0, 0.9538], ["Pd", "4i", 0.314, 0, 0.7199], ["Pd", "4i", 0.4716, 0, 0.2161], ["Al", "2a", 0, 0, 0], ["Ge", "4i", 0.3189, 0, 0.3194]], "relaxed_in": "r²SCAN", "starting_structure": "a calculated one from the Alexandria database"}, "ground_state": {"method": "r²SCAN", "program": "our DFT code", "energy_above_hull_meV_per_atom": 37, "magnetic_order": "none"}, "notes_on_the_results": {"notes": ["Within 1.5 eV of the Fermi level the density of states, per eV and atom and averaged over about 0.1 eV, is highest (1.67) at the lower end of that range. Within 1.5 eV of the Fermi level it is lowest (0.22) at +1.40 eV.", "The remaining notes are on the crystal's structure and ground state.", "Another structure of this formula, one from Alexandria in space group Immm, lies 14 meV per atom below the crystal."]}, "run_times": {"this_property": ["Our DFT code, r²SCAN single point with density of states (11 atoms, 567 k-points, 3,468-point k-mesh for the density of states): 51 s on 16 vCPUs (AMD EPYC)."]}}